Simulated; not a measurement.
{"material": "GaN with Sr on 25% of the cation sites and Si on 25% of the cation sites, stress-free", "series": ["GaN with 12 X on cation sites and 12 Si on cation sites, in a cell of 48 formula units, stress-free: the element X changes", "GaN with 12 Sr on cation sites and 12 X on cation sites, in a cell of 48 formula units, stress-free: the element X changes", "GaN with n Sr on cation sites and n Si on cation sites, in a cell of 48 formula units, stress-free: the number n changes"], "method": "Plane-wave PAW DFT in our DFT code, with static nuclei, in a neutral periodic cell of 48 formula units, Ga24Sr12Si12N48. Structures were searched with the learned potential PET-MAD, which also proposed the steps, and relaxed on r²SCAN+rVV10's forces at the k-point (¼, ¼, ¼). Values in r²SCAN, PBEsol and LDA are each relaxed again in that functional, on its own lattice, and HSE06's are single points on the r²SCAN+rVV10 structures. Energies, gaps and charges are taken on four k-points that include Γ, after a search for lower electronic states, which also tries spin in the main method, and in the others if the gap is narrow. A gap is between the last filled and the first empty level there, a defect's included. The smooth cutoff is centred at 570 eV, or 510 eV in HSE06. The cell's size and c/a are free, and it keeps its hexagonal shape. The cations are in one fixed quasi-random arrangement. Coordinations are Hoppe's effective ones, with their weighted bond lengths. The dopants' and vacancies' sites aren't searched again in the reversed state, so it can differ in energy. Uniform reversal is a climbing elastic band on which the columns of atoms along c are held in step. The atoms are otherwise free. A barrier is its top over the starting state. That top wasn't tested for a second unstable direction, so a lower way may lie beside it. The polarisation is half the charge that a reversal moves along c, by Berry phases. Those phases, and the images' and the reversed state's energies, are at (¼, ¼, ¼). The steepest slope is the field along c at which the band's own path would run downhill throughout. Nothing is relaxed in a field, so it only estimates the intrinsic coercive field. Real films switch by nuclei and moving walls, at lower fields. The free path holds no atoms, and its barrier depends on the cell's size. It was searched with PET-MAD, on which its way between the saddles rests. The other methods have only the saddle that is highest in the main one.", "known_errors": ["The checks against measurements give mean differences, for r²SCAN+rVV10 unless another method is named. Our marks were set beforehand. A value's is in brackets, and changes between compositions or stresses have to be within 50% of their size, with 80% going the right way.", "The polarisation, against the remanent one of AlScN, AlBN, AlYN, AlGdN, GaScN and ZnMgO films: 7% off on 15 values (mark 10%); the changes are 37% off; 6 of 6 go the right way. This met our marks.", "The steepest slope of a uniform reversal's energy against its polarisation, in stress-free cells, against alloy films' coercive fields: 4.0 times as large on 9 values (mark 50%). This missed our marks. In clamped AlScN it's 6 times. Films switch by nuclei and moving walls.", "That slope's relative changes, against those of coercive fields: the changes are 39% off; 12 of 14 go the right way. This met our marks.", "Barriers have no measured values. Other dopants weren't checked, nor the effects of vacancies.", "VASP's r²SCAN+rVV10 differs by 1% on 6 barriers (of 228 meV per formula unit on average).", "In undoped crystals, on 24 barriers (of 409 meV per formula unit on average), the differences from the RPA are 3% for r²SCAN+rVV10, 4% for r²SCAN, 8% for PBEsol, 4% for LDA and 2% for HSE06.", "The free path is searched twice, the second time harder, and the lower sound one is kept. ", "Our DFT code warns that the Berry phases' mesh is coarse, but 2×2×4 k-points changed 7 polarisations by 0.2% at most.", "Another quasi-random arrangement of the dopants changed 12 uniform barriers by 4% on average, and 19 meV per formula unit at most."], "doubts": ["Some of these results are doubtful; see the notes after them."], "starting_state": {"r²SCAN+rVV10": {"a_A": 3.341, "c_A": 5.264, "c_over_a": 1.576, "mean_u": 0.3849, "least_and_most_buckling_of_a_column_A": [0.1, 0.94], "volume_per_cation_site_A3": 25.44, "by_element": {"Ga": {"coordination": 3.8, "bond_A": 1.96, "bader_charge_e": 1.62}, "Sr": {"coordination": 4.3, "bond_A": 2.467, "bader_charge_e": 1.46}, "Si": {"coordination": 3.6, "bond_A": 1.751, "bader_charge_e": 3.09}, "N": {"coordination": 2.7, "bond_A": 1.86, "bader_charge_e": -1.95}}}, "gap_eV": {"r²SCAN+rVV10": 1.17, "HSE06": 2.0}}, "uniform_reversal": {"by the layered hexagonal structure": {"motion": "Each buckled layer flattens, and buckles the other way.", "barrier_meV_per_formula_unit": {"r²SCAN+rVV10": 362.6, "r²SCAN": 359.8, "PBEsol": 328.3, "LDA": 342.2, "HSE06": 361.0}, "polarisation_uC_per_cm2": {"r²SCAN+rVV10": 120.0, "r²SCAN": 119.3, "PBEsol": 119.2, "LDA": 121.4}, "reversed_state's_energy_meV_per_formula_unit": {"r²SCAN+rVV10": 20.7, "r²SCAN": 20.6, "PBEsol": 14.6, "LDA": 15.2}, "no_field": "In r²SCAN+rVV10, r²SCAN, PBEsol and LDA the band takes another way, or is too irregular for one.", "r²SCAN+rVV10": {"anions'_mean_travel_against_the_cations_A": 1.251, "effective_charge_of_an_anion_over_that_travel_e": -3.05, "images": {"charge_switched_uC_per_cm2": [0.0, 0.6, 1.9, 2.6, 4.2, 6.8, 10.1, 14.2, 22.0, 33.5, 51.5, 72.5, 90.2, 104.0, 117.1, 130.6, 145.4, 175.6, 199.0, 212.6, 219.6, 223.6, 227.5, 232.6, 236.6, 238.6, 239.9], "energy_meV_per_formula_unit": [0.0, 4.8, 24.8, 43.4, 62.7, 104.3, 136.9, 174.3, 217.9, 261.7, 295.1, 312.4, 318.7, 326.0, 341.9, 356.3, 362.4, 337.7, 281.9, 221.7, 167.2, 123.7, 88.0, 61.5, 37.0, 24.3, 20.7], "largest_force_left_eV_per_A": 0.08}}, "top": {"r²SCAN+rVV10": {"a_A": 3.524, "c_A": 4.81, "c_over_a": 1.365, "mean_u": 0.5324, "least_and_most_buckling_of_a_column_A": [-0.26, -0.01], "volume_per_cation_site_A3": 25.87, "by_element": {"Ga": {"coordination": 3.6, "bond_A": 1.965, "bader_charge_e": 1.6}, "Sr": {"coordination": 4.8, "bond_A": 2.481, "bader_charge_e": 1.46}, "Si": {"coordination": 3.5, "bond_A": 1.754, "bader_charge_e": 3.03}, "N": {"coordination": 2.7, "bond_A": 1.873, "bader_charge_e": -1.92}}}, "gap_eV": {"r²SCAN+rVV10": 0.8, "HSE06": 1.57}}}}, "lowest_free_path_found": {"search": "PET-MAD relaxed 10 paths, towards 1 reversed state. The one that was kept, by its r²SCAN+rVV10 top, began as the route by the layered hexagonal structure, taken by single columns. It has 10 high summits in PET-MAD, of which r²SCAN+rVV10 refined 1.", "barrier_meV_per_formula_unit": {"r²SCAN+rVV10": 24.4, "HSE06": 17.9}, "PET-MAD": {"deepest_well_on_the_way_under_both_polar_states_meV_per_formula_unit": 20}, "r²SCAN+rVV10": {"barrier_eV_per_cell": 1.17, "barrier_over_the_lowest_uniform_one": 0.07, "columns_at_the_top": {"under a fifth of the way": 1, "on their way": 3, "over four fifths of the way": 20}}, "top": {"r²SCAN+rVV10": {"a_A": 3.391, "c_A": 5.209, "c_over_a": 1.536, "mean_u": 0.6079, "least_and_most_buckling_of_a_column_A": [-1.01, 0.31], "volume_per_cation_site_A3": 25.93, "by_element": {"Ga": {"coordination": 3.7, "bond_A": 1.952, "bader_charge_e": 1.61}, "Sr": {"coordination": 4.7, "bond_A": 2.514, "bader_charge_e": 1.47}, "Si": {"coordination": 3.7, "bond_A": 1.748, "bader_charge_e": 3.1}, "N": {"coordination": 2.6, "bond_A": 1.854, "bader_charge_e": -1.95}}}, "gap_eV": {"r²SCAN+rVV10": 1.33, "HSE06": 2.13}}}, "changes": {"from": "GaN, stress-free", "the barrier to uniform reversal by the layered hexagonal structure, in meV per formula unit": {"r²SCAN+rVV10": -127.6, "r²SCAN": -135.6, "PBEsol": -139.8, "LDA": -144.8, "HSE06": -128.7, "methods_agree_on_the_sign": "yes"}, "the barrier on the lowest free path found, in meV per formula unit": {"r²SCAN+rVV10": -101.8, "HSE06": -98.5, "methods_agree_on_the_sign": "yes among these, but there is no value in r²SCAN, PBEsol and LDA"}, "the polarisation that reverses by the layered hexagonal structure, in μC/cm²": {"r²SCAN+rVV10": -14.2, "r²SCAN": -14.2, "PBEsol": -14.5, "LDA": -15.2, "methods_agree_on_the_sign": "yes"}}, "r²SCAN+rVV10_structure_at_the_top_by_the_layered_hexagonal_structure": {"cell_A": [[10.573, 0.0, 0.0], [0.0, 12.209, 0.0], [0.0, 0.0, 9.621]], "fractional_positions": {"Ga": "0.0075 0.0052 0.9638; 0.1333 0.2650 0.9683; 0.9714 0.0270 0.4731; 0.1678 0.2505 0.4384; 0.9926 0.1792 0.7146; 0.1351 0.4079 0.6913; 0.9847 0.6501 0.1637; 0.9677 0.5032 0.4794; 0.9920 0.6598 0.7754; 0.3635 0.1695 0.1912; 0.4890 0.4014 0.1964; 0.4741 0.2678 0.4781; 0.5416 0.9529 0.2176; 0.5444 0.9091 0.6887; 0.8246 0.2580 0.9469; 0.7011 0.0014 0.4450; 0.8378 0.2659 0.4842; 0.6795 0.1650 0.6715; 0.8173 0.4242 0.7121; 0.6578 0.4978 0.9773; 0.8603 0.9401 0.1970; 0.6437 0.4856 0.4720; 0.8628 0.7633 0.4216; 0.7191 0.6812 0.6832", "Sr": "0.9860 0.1883 0.2127; 0.1441 0.4318 0.2191; 0.1668 0.8942 0.2393; 0.1420 0.8865 0.7170; 0.3625 0.9722 0.9691; 0.3462 0.9897 0.4595; 0.3323 0.1558 0.7414; 0.4944 0.4295 0.7330; 0.2815 0.5314 0.9202; 0.3478 0.7080 0.6406; 0.6679 0.0313 0.9523; 0.7893 0.7624 0.9986", "Si": "0.9619 0.4839 0.9468; 0.1940 0.7576 0.9831; 0.1306 0.7044 0.4570; 0.5291 0.2601 0.9565; 0.5061 0.7471 0.0031; 0.3195 0.6284 0.2714; 0.3016 0.4805 0.4874; 0.5739 0.7639 0.4382; 0.6717 0.1944 0.2592; 0.8016 0.4284 0.2296; 0.6086 0.6244 0.2494; 0.8428 0.9241 0.6957", "N": "0.9957 0.0093 0.2797; 0.2037 0.2410 0.1842; 0.0005 0.1927 0.4903; 0.1459 0.4067 0.4783; 0.9732 0.0193 0.6783; 0.1403 0.2620 0.7626; 0.9822 0.1652 0.9583; 0.0946 0.4175 0.9784; 0.9287 0.5098 0.2490; 0.1791 0.6806 0.1635; 0.9872 0.6586 0.4945; 0.1875 0.8275 0.4771; 0.9788 0.4980 0.7239; 0.1603 0.7000 0.8252; 0.9445 0.6187 0.9753; 0.1472 0.8958 0.9821; 0.3807 0.0145 0.2210; 0.5180 0.2526 0.2667; 0.3228 0.1880 0.4711; 0.4736 0.4299 0.4903; 0.3793 0.9409 0.7201; 0.5357 0.2415 0.7142; 0.4042 0.1788 0.9790; 0.5102 0.4027 0.9939; 0.3556 0.4920 0.2658; 0.4714 0.6808 0.3401; 0.2488 0.6129 0.4392; 0.5641 0.8984 0.4038; 0.2875 0.4943 0.6778; 0.5721 0.7588 0.6391; 0.3550 0.7296 0.0008; 0.5703 0.8661 0.0413; 0.7018 0.0434 0.2281; 0.7933 0.2919 0.2505; 0.6920 0.1645 0.4559; 0.8079 0.4227 0.5003; 0.6928 0.9991 0.6904; 0.8268 0.2585 0.7196; 0.6693 0.2161 0.0154; 0.8188 0.4180 0.9786; 0.6498 0.4862 0.2470; 0.8965 0.7840 0.2199; 0.6995 0.6767 0.3957; 0.8402 0.9084 0.5005; 0.6878 0.5357 0.7358; 0.8598 0.7717 0.7126; 0.6001 0.6389 0.0658; 0.8596 0.9373 0.9265"}}, "notes_on_the_results": {"doubts": ["r²SCAN+rVV10 found no saddle near the free path's top, which was only relaxed across PET-MAD's path, and wasn't relaxed in other functionals.", "The free path's top lies at 3.71 eV a cell in PET-MAD and 1.17 in r²SCAN+rVV10, where an atom has moved 1.82 Å from the path. So the search is a poor guide here, and it wasn't tested that this saddle still joins the two states."]}, "run_times": ["one route's r²SCAN+rVV10 relaxations and elastic bands in our DFT code, with starts and steps from PET-MAD (96 atoms): 4,892 s on 8 vCPUs (AMD EPYC 9755).", "a search for paths with PET-MAD, and its r²SCAN+rVV10 saddles in our DFT code, 2 runs (96 atoms): 2,585 to 5,804 s each on 16 vCPUs (Intel Xeon 6975P-C).", "r²SCAN+rVV10 single points in our DFT code, with a search for lower electronic states and Bader charges (96 atoms): 1,010 s on 8 vCPUs (AMD EPYC 9755).", "the phases, bands and saddle relaxed again in r²SCAN, in our DFT code, with steps from PET-MAD (96 atoms): 1,030 s on 8 vCPUs (AMD EPYC 9755).", "r²SCAN single points in our DFT code, with a search for lower electronic states (96 atoms): 55 s on 8 vCPUs (AMD EPYC 9755).", "the phases, bands and saddle relaxed again in PBEsol, in our DFT code, with steps from PET-MAD (96 atoms): 1,216 s on 8 vCPUs (AMD EPYC 9755).", "PBEsol single points in our DFT code, with a search for lower electronic states (96 atoms): 194 s on 8 vCPUs (AMD EPYC 9755).", "the phases, bands and saddle relaxed again in LDA, in our DFT code, with steps from PET-MAD (96 atoms): 1,599 s on 8 vCPUs (AMD EPYC 9755).", "LDA single points in our DFT code, with a search for lower electronic states (96 atoms): 154 s on 8 vCPUs (AMD EPYC 9755).", "HSE06 single points in our DFT code, with a search for lower electronic states, 2 runs (96 atoms): 29 to 76 s each on one H100.", "r²SCAN+rVV10 single points in our DFT code, with a search for lower electronic states and Berry phases (96 atoms): 608 s on 8 vCPUs (AMD EPYC 9755).", "r²SCAN single points in our DFT code, with a search for lower electronic states and Berry phases (96 atoms): 574 s on 8 vCPUs (AMD EPYC 9755).", "PBEsol single points in our DFT code, with a search for lower electronic states and Berry phases (96 atoms): 588 s on 8 vCPUs (AMD EPYC 9755).", "LDA single points in our DFT code, with a search for lower electronic states and Berry phases (96 atoms): 340 s on 8 vCPUs (AMD EPYC 9755)."]}